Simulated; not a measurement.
{"material": "amorphous Sn₀.₆Al₀.₄O₁.₈ on GaN", "family": "amorphous insulators on GaN and silicon carbide", "design": {"channel": "GaN", "host": "Sn", "guest": "Al", "share": 0.4, "nitrogen": 0}, "what": "one cell of amorphous Sn₀.₆Al₀.₄O₁.₈", "formula": "Al16Sn24O72", "method": "Quenched from the melt with the learned potential PET-MAD, which also gave the vibrations, and relaxed with its cell in r²SCAN (our DFT code). The gap with vibrations is from one snapshot, so its difference from the gap at rest is noisy. A gap is at Γ. It passes over one filled level for every 20 anions, and up to as many empty ones that are spread over fewer than ten atoms. The optical permittivity is from r²SCAN in VASP.", "check_against_measurements": {"summary": "Barriers for holes were compared with 18 photoemission values from three groups, mostly of simple oxides on GaN. A change of insulator within one group's values was 0.63 eV off, against 1.03 eV for predicting no change, but among the metal oxides alone it was hardly better than predicting no change. Barriers for electrons failed the same check (1.6 eV off, no better than no change), and oxynitrides, the interface's own dipole and the other properties are unchecked.", "properties": {"barrier for holes": {"bar": "missed, with an error in a change of 0.63 eV, where 0.5 was allowed and predicting no change gives 1.03", "least_change_taken_as_resolved": "0.65 eV"}}, "failed": {"barrier for electrons": "an error in a change of 1.63 eV, against a bar of 0.50 and 1.60 for predicting no change"}}, "known_limit": "Against 12 measured cases on GaN and SiC, ten of this method's conduction edges were within about 0.8 eV, as often high as low. MgO's was about 3 eV too low, and that of an oxide of Al and Ti 1.5 eV too high. So a change in the barrier for electrons between insulators was no better than predicting none.", "caveats": ["By our own rule, a cell is partly crystallised if its cations' strongest Bragg peak is over half a perfect crystal's. Glassy ones have 0.15 to 0.4 of it, and some lie between.", "The hybrid's gaps of these glasses can miss those of real films by about 2 eV either way. Silica's is 9.9 eV against a measured 8.9 (Afanas'ev and Stesmans, 2000), and MgO's barriers on GaN are 2.3 eV for holes and 0.1 for electrons, against a measured 1.2 and 2.8 (Supardan and colleagues, 2019)."], "quench_ps": 13.8, "partly_crystallised": false, "density_g_cm3": 4.683, "optical_permittivity_zz": 3.264, "gap_ev": {"r2scan": 2.086, "hse06": 3.144, "dielectric_dependent_pbe0": 4.443, "dielectric_dependent_pbe0_with_vibrations": 4.144}, "cations": {"Al": {"anions_around": 4.438, "median_bond_angstrom": 1.797}, "Sn": {"anions_around": 5.375, "median_bond_angstrom": 2.043}}, "largest_force_left_ev_angstrom": 0.051, "structure_from_learned_potential": {"lattice_angstrom": [[11.632, 0.0, 0.0], [0.0, 11.632, 0.0], [0.0, 0.0, 11.632]], "sites_fractional": [["Sn", 0.6714, 0.7121, 0.9504], ["Al", 0.0509, 0.2896, 0.826], ["O", 0.5879, 0.1468, 0.0734], ["Sn", 0.7861, 0.4568, 0.4326], ["O", 0.7436, 0.1505, 0.7205], ["O", 0.0165, 0.5838, 0.8826], ["Sn", 0.0868, 0.0188, 0.237], ["Sn", 0.958, 0.2304, 0.4477], ["Sn", 0.341, 0.286, 0.7959], ["O", 0.1822, 0.0828, 0.1108], ["Sn", 0.2269, 0.2271, 0.365], ["O", 0.581, 0.7716, 0.8242], ["O", 0.0701, 0.1665, 0.3341], ["O", 0.7084, 0.7896, 0.3594], ["O", 0.6164, 0.7507, 0.1093], ["O", 0.4186, 0.5954, 0.1764], ["O", 0.6031, 0.5507, 0.9429], ["O", 0.9975, 0.395, 0.7269], ["O", 0.7182, 0.0187, 0.2176], ["Sn", 0.4387, 0.77, 0.1319], ["O", 0.9365, 0.332, 0.9261], ["O", 0.366, 0.2287, 0.4584], ["O", 0.9137, 0.0436, 0.2987], ["Sn", 0.5077, 0.2991, 0.3985], ["O", 0.1937, 0.2888, 0.8924], ["Sn", 0.8076, 0.9242, 0.3497], ["O", 0.8632, 0.8632, 0.5117], ["O", 0.9633, 0.985, 0.0931], ["O", 0.2082, 0.3311, 0.2365], ["O", 0.8028, 0.5108, 0.8372], ["O", 0.2914, 0.4046, 0.6819], ["Sn", 0.3767, 0.9432, 0.3304], ["Sn", 0.137, 0.4077, 0.6204], ["Al", 0.8451, 0.0689, 0.1478], ["O", 0.392, 0.1566, 0.7026], ["O", 0.5314, 0.4177, 0.1197], ["Sn", 0.748, 0.675, 0.2206], ["Sn", 0.7641, 0.7378, 0.5819], ["O", 0.275, 0.4717, 0.0441], ["Al", 0.6937, 0.1367, 0.8774], ["Al", 0.5823, 0.0621, 0.5015], ["Sn", 0.936, 0.8209, 0.0548], ["O", 0.5844, 0.2378, 0.2564], ["O", 0.8556, 0.8089, 0.2059], ["O", 0.837, 0.5651, 0.3134], ["O", 0.5972, 0.213, 0.5232], ["Al", 0.5211, 0.5019, 0.2528], ["O", 0.4667, 0.9924, 0.17], ["O", 0.796, 0.8366, 0.9386], ["Sn", 0.1922, 0.1179, 0.9511], ["Al", 0.6254, 0.2965, 0.1022], ["O", 0.8702, 0.719, 0.7204], ["O", 0.2489, 0.0554, 0.3209], ["O", 0.9782, 0.4549, 0.1274], ["Al", 0.8801, 0.8462, 0.8075], ["Al", 0.7024, 0.2643, 0.6212], ["O", 0.8164, 0.5669, 0.5687], ["Al", 0.5732, 0.7334, 0.3979], ["Sn", 0.6414, 0.4253, 0.8351], ["O", 0.6416, 0.3869, 0.6757], ["Al", 0.1594, 0.7497, 0.2149], ["O", 0.4141, 0.8844, 0.7579], ["O", 0.9557, 0.1038, 0.5617], ["O", 0.3636, 0.1594, 0.9456], ["O", 0.9209, 0.2041, 0.1359], ["O", 0.4039, 0.8852, 0.9891], ["O", 0.4234, 0.6812, 0.9737], ["O", 0.112, 0.2273, 0.6961], ["O", 0.2031, 0.0144, 0.8165], ["O", 0.5215, 0.0483, 0.3661], ["Sn", 0.9371, 0.5575, 0.7166], ["Al", 0.3705, 0.7894, 0.8715], ["O", 0.8242, 0.3138, 0.5395], ["O", 0.7343, 0.8879, 0.7086], ["O", 0.1076, 0.3232, 0.4749], ["O", 0.73, 0.035, 0.4733], ["O", 0.8106, 0.6383, 0.0513], ["Sn", 0.4328, 0.5112, 0.0019], ["O", 0.4091, 0.4324, 0.3276], ["Al", 0.1082, 0.7056, 0.919], ["Al", 0.5797, 0.0853, 0.2247], ["O", 0.6014, 0.7188, 0.5448], ["Al", 0.9178, 0.1953, 0.9844], ["O", 0.2353, 0.7325, 0.8555], ["Al", 0.891, 0.348, 0.1851], ["O", 0.883, 0.3375, 0.3361], ["O", 0.5466, 0.9968, 0.6292], ["O", 0.9409, 0.9694, 0.7365], ["O", 0.6236, 0.4256, 0.3906], ["Sn", 0.902, 0.4948, 0.9854], ["O", 0.6039, 0.6165, 0.3019], ["O", 0.195, 0.0094, 0.5793], ["Sn", 0.3551, 0.998, 0.6408], ["O", 0.4572, 0.3998, 0.8645], ["O", 0.7589, 0.367, 0.1159], ["O", 0.59, 0.0233, 0.868], ["O", 0.3854, 0.909, 0.4961], ["Sn", 0.2659, 0.4867, 0.2144], ["O", 0.0049, 0.8168, 0.8931], ["O", 0.0717, 0.5659, 0.6092], ["Al", 0.5743, 0.9095, 0.7545], ["O", 0.1832, 0.6159, 0.2759], ["O", 0.087, 0.7297, 0.0753], ["Sn", 0.82, 0.0122, 0.6194], ["O", 0.4759, 0.8015, 0.3082], ["O", 0.6584, 0.2804, 0.9211], ["O", 0.8005, 0.1028, 0.9802], ["Sn", 0.0872, 0.0583, 0.6961], ["O", 0.0247, 0.1444, 0.8908], ["O", 0.0788, 0.8575, 0.2805], ["Sn", 0.4719, 0.0409, 0.9996], ["O", 0.2905, 0.8294, 0.1995]]}, "structure_after_r2scan": {"lattice_angstrom": [[11.809, 0.077, -0.08], [0.077, 11.642, -0.122], [-0.08, -0.122, 11.434]], "sites_fractional": [["Sn", 0.6798, 0.7094, 0.946], ["Al", 0.0498, 0.2877, 0.825], ["O", 0.5929, 0.143, 0.0655], ["Sn", 0.7827, 0.4551, 0.4296], ["O", 0.7413, 0.1517, 0.7225], ["O", 0.0163, 0.5822, 0.8814], ["Sn", 0.0837, 0.0192, 0.2408], ["Sn", 0.9585, 0.2302, 0.4515], ["Sn", 0.3364, 0.283, 0.7992], ["O", 0.1768, 0.0848, 0.1165], ["Sn", 0.2241, 0.2292, 0.3647], ["O", 0.5954, 0.7655, 0.814], ["O", 0.0689, 0.1694, 0.334], ["O", 0.7048, 0.797, 0.3592], ["O", 0.6179, 0.7495, 0.1047], ["O", 0.4258, 0.5963, 0.173], ["O", 0.6038, 0.5514, 0.9444], ["O", 0.9963, 0.393, 0.7245], ["O", 0.7193, 0.0199, 0.2152], ["Sn", 0.441, 0.7662, 0.1258], ["O", 0.933, 0.3306, 0.9226], ["O", 0.3652, 0.2345, 0.4555], ["O", 0.912, 0.0466, 0.3044], ["Sn", 0.5052, 0.3, 0.3976], ["O", 0.1902, 0.2905, 0.8974], ["Sn", 0.8074, 0.9271, 0.3501], ["O", 0.8634, 0.8634, 0.5116], ["O", 0.9626, 0.9823, 0.0972], ["O", 0.2105, 0.3346, 0.2374], ["O", 0.8011, 0.5123, 0.8367], ["O", 0.2862, 0.4061, 0.69], ["Sn", 0.3779, 0.9484, 0.3225], ["Sn", 0.1354, 0.4117, 0.6242], ["Al", 0.845, 0.0702, 0.1468], ["O", 0.3835, 0.152, 0.7012], ["O", 0.5339, 0.4162, 0.1191], ["Sn", 0.7445, 0.6779, 0.2218], ["Sn", 0.7638, 0.7425, 0.5823], ["O", 0.2825, 0.4685, 0.0431], ["Al", 0.6896, 0.1346, 0.8821], ["Al", 0.5839, 0.064, 0.5039], ["Sn", 0.9379, 0.8176, 0.0605], ["O", 0.58, 0.2359, 0.2543], ["O", 0.8564, 0.8065, 0.2116], ["O", 0.8304, 0.5639, 0.3114], ["O", 0.5938, 0.2153, 0.5252], ["Al", 0.5268, 0.5018, 0.2559], ["O", 0.4599, 0.0076, 0.1671], ["O", 0.7983, 0.8371, 0.9435], ["Sn", 0.1919, 0.1228, 0.9577], ["Al", 0.6257, 0.2939, 0.1015], ["O", 0.8686, 0.7195, 0.7222], ["O", 0.2472, 0.0566, 0.3265], ["O", 0.9757, 0.4523, 0.1288], ["Al", 0.8795, 0.8484, 0.8105], ["Al", 0.7026, 0.2648, 0.6214], ["O", 0.8129, 0.5677, 0.5668], ["Al", 0.5717, 0.7426, 0.3976], ["Sn", 0.6404, 0.4245, 0.836], ["O", 0.643, 0.3906, 0.6733], ["Al", 0.1661, 0.751, 0.2141], ["O", 0.4163, 0.8767, 0.7546], ["O", 0.9561, 0.1047, 0.5654], ["O", 0.3617, 0.1623, 0.9497], ["O", 0.9223, 0.203, 0.1351], ["O", 0.4111, 0.8831, 0.9864], ["O", 0.4198, 0.6785, 0.9638], ["O", 0.1149, 0.2217, 0.6973], ["O", 0.2034, 0.0098, 0.8284], ["O", 0.5235, 0.0477, 0.3664], ["Sn", 0.9313, 0.556, 0.7143], ["Al", 0.362, 0.7893, 0.868], ["O", 0.82, 0.3123, 0.5389], ["O", 0.7371, 0.8929, 0.709], ["O", 0.1062, 0.3235, 0.478], ["O", 0.7299, 0.0382, 0.4767], ["O", 0.8125, 0.6371, 0.0519], ["Sn", 0.4362, 0.5105, 0.0003], ["O", 0.4121, 0.4373, 0.3273], ["Al", 0.1059, 0.7052, 0.9177], ["Al", 0.5808, 0.085, 0.2232], ["O", 0.6026, 0.7284, 0.5467], ["Al", 0.9169, 0.1946, 0.9812], ["O", 0.2289, 0.7348, 0.853], ["Al", 0.8905, 0.3471, 0.1857], ["O", 0.8888, 0.341, 0.3392], ["O", 0.5433, 0.9924, 0.6259], ["O", 0.9431, 0.9679, 0.7396], ["O", 0.6216, 0.4245, 0.3852], ["Sn", 0.9059, 0.496, 0.9835], ["O", 0.6036, 0.6206, 0.3054], ["O", 0.1928, 0.9937, 0.5864], ["Sn", 0.3553, 0.9907, 0.6364], ["O", 0.4581, 0.3959, 0.8616], ["O", 0.7562, 0.36, 0.1249], ["O", 0.5886, 0.0209, 0.8646], ["O", 0.3815, 0.9038, 0.4872], ["Sn", 0.2735, 0.4861, 0.2154], ["O", 0.0028, 0.8153, 0.896], ["O", 0.0654, 0.5667, 0.6099], ["Al", 0.5759, 0.904, 0.7505], ["O", 0.194, 0.6189, 0.2754], ["O", 0.0875, 0.7252, 0.0766], ["Sn", 0.8233, 0.0152, 0.6226], ["O", 0.4818, 0.81, 0.2982], ["O", 0.6588, 0.2814, 0.9226], ["O", 0.803, 0.1009, 0.9782], ["Sn", 0.0894, 0.0531, 0.7033], ["O", 0.0259, 0.1441, 0.8907], ["O", 0.0832, 0.8583, 0.2797], ["Sn", 0.4708, 0.0413, 0.9942], ["O", 0.2937, 0.8297, 0.1931]]}, "run_times": ["r²SCAN and HSE06 on the channel's crystal in our DFT code (4 atoms): 11 s on 16 vCPUs (Intel Xeon).", "melt, quench and vibrations of the glass with PET-MAD, 6 runs (112 atoms): 1,920 to 2,768 s each on 4 vCPUs (AMD EPYC).", "r²SCAN relaxation of the glass in our DFT code, 6 runs (112 atoms): 139 to 294 s each on 16 vCPUs (AMD EPYC, Intel Xeon).", "levels of the glass in our DFT code, once with HSE06 and twice with dielectric-dependent PBE0, 6 runs (112 atoms): 239 to 422 s each on 16 vCPUs (AMD EPYC, Intel Xeon).", "melt and quench of the insulator on the channel with PET-MAD, 10 runs (303 atoms): 1,075 to 1,761 s each on 16 vCPUs (AMD EPYC).", "r²SCAN relaxation of the stack in our DFT code, 10 runs (393 atoms): 393 to 1,209 s each on 16 vCPUs (Intel Xeon)."]}